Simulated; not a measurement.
{"formula": "CoMn7(PO4)12", "space_group": "P1", "property": "magnetic ground state among collinear orders", "method": {"name": "r²SCAN+U (U = 2.3 eV on Co and 1.7 eV on Mn)", "program": "dft", "known_error": "On oxides and halides with a U in our tests, it told rightly whether a magnet has a net moment or is an antiferromagnet in 158 of 184, missed measured ordered moments by 0.3 μB on average, and gave an order to 10 of 11 that really have none. Its competing phases and elements may have used any of our builds. Put on one zero, their energies agreed within 0.13 meV per atom in nine of ten, but about one magnetic run in fifty ended in another state."}, "notes": ["The moments are spins alone, and a site's is that within a sphere whose radius is about 0.4 of its atom's shortest bond.", "A label such as Mn1 counts that element's sites, in the structure's order.", "The polarisation is averaged over about 0.1 eV, and is negative since it favours the spin of the negative moments."], "caution": "Some of these results are doubtful; see the notes after them.", "values": {"magnetic_order": "ferrimagnetic", "kind_of_order_is_decided_in_this_method": false, "net_moment_μB_per_formula_unit": 0.0, "site_moments_μB": {"Co": 3.07, "Mn1": -2.52, "Mn2": 2.54, "Mn3": -2.61, "Mn4": -2.52, "Mn5": 2.46, "Mn6": -2.62, "Mn7": -2.52, "O1": 0.33, "O3": 0.07, "O4": 0.09, "O5": 0.31, "O6": 0.06, "O7": 0.12, "O9": 0.38, "O10": 0.09, "O11": 0.08, "O12": 0.11, "O13": 0.04, "O14": 0.08, "O15": 0.09, "O16": 0.08, "O17": 0.06, "O18": 0.14, "O19": 0.1, "O22": 0.05, "O24": 0.16, "O25": 0.06, "O27": 0.12, "O28": 0.03, "O29": 0.11, "O30": 0.08, "O31": 0.08, "O32": 0.04, "O33": 0.07, "O34": 0.1, "O35": 0.09, "O36": 0.04, "O37": 0.29, "O39": 0.1, "O40": 0.11, "O41": 0.05, "O42": 0.34, "O43": 0.06, "O44": 0.09, "O45": 0.05, "O46": 0.05, "O47": 0.2, "O48": 0.05}, "spin_polarisation_at_fermi_level_percent": -99, "whole_band_gap_of_the_insulating_spin_eV": 2.23, "list_of_orders": [{"order": "spins opposed in none of the Mn3–Mn5 pairs at 4.53 Å, none of the Mn2–Mn7 pairs at 4.56 Å, all of the Mn4–Mn6 pairs at 4.56 Å, all of the Co–Mn1 pairs at 4.65 Å and all of the Mn5–Mn6 pairs at 5.03 Å", "energy_meV_per_magnetic_atom": -17.8}, {"order": "Co opposed to Mn (spins opposed in none of the Mn3–Mn5 pairs at 4.53 Å, none of the Mn2–Mn7 pairs at 4.56 Å, none of the Mn4–Mn6 pairs at 4.56 Å, all of the Co–Mn1 pairs at 4.65 Å and none of the Mn5–Mn6 pairs at 5.03 Å)", "energy_meV_per_magnetic_atom": -17.6}, {"order": "the ground state's order (spins opposed in all of the Mn3–Mn5 pairs at 4.53 Å, all of the Mn2–Mn7 pairs at 4.56 Å, none of the Mn4–Mn6 pairs at 4.56 Å, all of the Co–Mn1 pairs at 4.65 Å and all of the Mn5–Mn6 pairs at 5.03 Å)", "energy_meV_per_magnetic_atom": -17.0}, {"order": "parallel spins", "energy_meV_per_magnetic_atom": 0}]}, "structure": {"cell": {"a": 8.376, "b": 8.156, "c": 11.453, "alpha": 89, "beta": 89.99, "gamma": 89.87}, "sites": [["Co", "1a", -0.0091, -0.0003, 0.0102], ["Mn", "1a", 0.4347, 0, 0.7665], ["Mn", "1a", 0.4326, 0.5038, 0.4978], ["Mn", "1a", 0.4913, 0.0018, 0.2722], ["Mn", "1a", 0.4932, 0.4998, -0.0023], ["Mn", "1a", 0.934, 0.0037, 0.5023], ["Mn", "1a", 0.9323, 0.4974, 0.7601], ["Mn", "1a", 0.9936, 0.5014, 0.2637], ["P", "1a", 0.0805, 0.3573, 0.5282], ["P", "1a", 0.0784, 0.8549, 0.7374], ["P", "1a", 0.2162, 0.2929, 0.886], ["P", "1a", 0.2103, 0.7864, 0.3906], ["P", "1a", 0.3475, 0.3605, 0.2372], ["P", "1a", 0.357, 0.8582, 0.034], ["P", "1a", 0.5762, 0.1407, 0.529], ["P", "1a", 0.581, 0.6463, 0.7336], ["P", "1a", 0.7149, 0.7174, 0.3751], ["P", "1a", 0.7108, 0.2181, 0.8702], ["P", "1a", 0.8402, 0.1495, 0.2403], ["P", "1a", 0.8474, 0.63, 0.0229], ["O", "1a", 0.0263, 0.9446, 0.8485], ["O", "1a", 0.0441, 0.3877, 0.4], ["O", "1a", 0.0405, 0.1808, 0.5662], ["O", "1a", 0.0852, 0.6702, 0.7655], ["O", "1a", 0.1328, 0.1945, 0.9841], ["O", "1a", 0.0889, 0.6893, 0.3217], ["O", "1a", 0.0941, 0.3425, 0.7922], ["O", "1a", 0.1329, 0.9356, 0.4456], ["O", "1a", 0.1787, 0.8811, 0.066], ["O", "1a", 0.1827, 0.4203, 0.1973], ["O", "1a", 0.2614, 0.3741, 0.5494], ["O", "1a", 0.2409, 0.9229, 0.7021], ["O", "1a", 0.292, 0.446, 0.937], ["O", "1a", 0.3339, 0.844, 0.2998], ["O", "1a", 0.2887, 0.6833, 0.4898], ["O", "1a", 0.341, 0.1889, 0.8259], ["O", "1a", 0.3411, 0.1786, 0.2753], ["O", "1a", 0.3946, 0.6806, 0.0696], ["O", "1a", 0.4033, 0.4703, 0.3373], ["O", "1a", 0.3851, 0.8876, 0.9055], ["O", "1a", 0.462, 0.1244, 0.6318], ["O", "1a", 0.4856, 0.5257, 0.6586], ["O", "1a", 0.4608, 0.3761, 0.1335], ["O", "1a", 0.4536, 0.9783, 0.1076], ["O", "1a", 0.5181, 0.0285, 0.4316], ["O", "1a", 0.5445, 0.6158, 0.8622], ["O", "1a", 0.5777, 0.3224, 0.4887], ["O", "1a", 0.5358, 0.8225, 0.6981], ["O", "1a", 0.6382, 0.8222, 0.2759], ["O", "1a", 0.5846, 0.3133, 0.9375], ["O", "1a", 0.5928, 0.6578, 0.4655], ["O", "1a", 0.635, 0.0625, 0.8229], ["O", "1a", 0.657, 0.1434, 0.2316], ["O", "1a", 0.6834, 0.5751, 0.0668], ["O", "1a", 0.7442, 0.0893, 0.5671], ["O", "1a", 0.7628, 0.6324, 0.7145], ["O", "1a", 0.837, 0.1697, 0.961], ["O", "1a", 0.7942, 0.5686, 0.3206], ["O", "1a", 0.7873, 0.316, 0.7688], ["O", "1a", 0.8351, 0.8194, 0.442], ["O", "1a", 0.8899, 0.321, 0.1993], ["O", "1a", 0.8385, 0.8123, -0.0172], ["O", "1a", 0.9044, 0.526, 0.9216], ["O", "1a", 0.8892, 0.1194, 0.3663], ["O", "1a", 0.9785, 0.476, 0.6002], ["O", "1a", 0.9578, 0.8852, 0.6403], ["O", "1a", 0.9198, 0.0212, 0.163], ["O", "1a", 0.9657, 0.6194, 0.1239]], "relaxed_in": "r²SCAN+U (U = 2.3 eV on Co and 1.7 eV on Mn)", "starting_structure": "a calculated one from the Materials Project"}, "ground_state": {"method": "r²SCAN+U", "program": "dft", "energy_above_hull_meV_per_atom": 102}, "notes_on_the_results": {"notes": ["By their coarse meshes of k-points, the list's energies can be several meV off.", "The crystal's relaxation moved far from the starting structure.", "The magnetic order is undecided, since the lowest states are too close to rank with confidence. One of them has a net moment of 12.0 μB per formula unit, and the values are for another. Spins are opposed in all of the Mn3–Mn5 pairs at 4.55 Å and in all of the Mn2–Mn7 pairs at 4.55 Å.", "This is the lowest state found from 61 collinear starts. The list's distances and energies, per Co or Mn atom, are from rougher runs with fewer k-points, on the structure relaxed from parallel spins. With the two compared states relaxed and with the full k-points, this state lies 21 meV per Co or Mn atom below parallel spins. The order that is lowest in the list has no final run to set against this one, so the pattern of the opposed spins is in doubt. The list leaves out further states, from −17.0 up.", "The electrons with a U may settle in several states, and this is the lowest that a search found in this cell.", "It is a half-metal, with its gap in the spin of the positive moments.", "The crystal comes out as a metal with its U, which suits insulators: a U favours moments, and an order of charges or orbitals that would open a gap can be missed."]}}